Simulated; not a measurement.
{"formula": "CaTiGeO5", "space_group": "C2/c", "property": "thermal expansion", "method": {"name": "harmonic phonons by finite displacements in r²SCAN", "program": "Our DFT code for the forces and phonopy 4.13 for the interpolation, with our own scripts for the force constants and sums", "known_error": "In our tests of r²SCAN, 11 of 136 crystals with a measured structure had an imaginary mode, and in 7 crystals whose lowest mode was at 20i to 73i cm⁻¹, VASP's lay within 9 cm⁻¹ of it."}, "notes": ["The remaining notes are on the crystal's structure and ground state.", "In a wide-gap oxide of Ti, V, Nb, Ta, Mo or W, the gap in r²SCAN is typically 0 to 15% below the measured edge of absorption, by our tests."], "caution": "Some of these results are doubtful; see the notes after them.", "values": {"mean_linear_expansion_at_300_K_1e-6_per_K": null}, "structure": {"cell": {"a": 6.67, "b": 8.881, "c": 7.133, "beta": 113.68}, "sites": [["Ca", "4e", 0, 0.3256, 0.25], ["Ti", "4a", 0, 0, 0], ["Ge", "4e", 0, 0.6815, 0.25], ["O", "4e", 0, 0.0669, 0.25], ["O", "8f", 0.1055, 0.2088, 0.6065], ["O", "8f", 0.1902, 0.4424, 0.921]], "relaxed_in": "r²SCAN", "starting_structure": "a calculated one from the Materials Project"}, "ground_state": {"method": "r²SCAN", "program": "our DFT code", "energy_above_hull_meV_per_atom": 0, "magnetic_order": "none"}, "notes_on_the_results": {"notes": ["No expansion was calculated, since the quasi-harmonic approximation needs every phonon to be real.", "There are imaginary modes at 3 of the 6 wavevectors that were calculated. The lowest calculated mode is 89i cm⁻¹ at Γ. It has 77% of its kinetic energy on Ti and 16% on O, and moves the atoms mostly along c. Ti moves furthest. So the crystal would distort at 0 K, unless zero-point motion prevents it. Heat can make such a structure stable, which harmonic phonons can't show."]}, "run_times": {"this_property": ["Our DFT code, r²SCAN single point, 31 runs (16 atoms, 96 k-points): 16 to 42 s each on 4 vCPUs (AMD EPYC), summing to 14 min.", "Our DFT code, r²SCAN single point, 92 runs (32 atoms, 48 k-points): 12 to 30 s each on 16 vCPUs, summing to 31 min.", "Our DFT code, r²SCAN DFPT permittivity and Born charges with their ground state (16 atoms, 48 k-points, further k-points of its own for the field's response): 25 s on 16 vCPUs (AMD EPYC).", "phonopy, phonon spectrum and thermal properties from given force constants (16 atoms): 5 s on 4 vCPUs (AMD EPYC).", "phonopy, phonon density of states from given force constants (16 atoms): 3 s on 4 vCPUs (AMD EPYC).", "Together these used 9.3 vCPU-hours."]}}